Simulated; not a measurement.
{"formula": "Zn2Sc2O5", "space_group": "R3m", "property": "Bader charges", "method": {"name": "r²SCAN, with Bader's analysis of the density", "program": "our DFT code", "known_error": "In our tests on over 100 crystals, our DFT code's and VASP's mean charges of an element differed by 0.01 e in the median, and by about 0.3 e at most, in perchlorates, where our DFT code's match a calculation with all the electrons."}, "notes": ["Sites are numbered by element in the order of the structure's list, and are given only where an element's atoms differ by 0.05 e or more.", "A Bader charge is not an oxidation state: in a salt it's usually smaller, and in an alloy it also counts how the atoms share the space.", "Our own script averages the atoms' charges, and gives any maximum of the density on a bond between two like atoms of a non-metal or metalloid to those atoms.", "The remaining notes are on the crystal's structure and ground state.", "The gap in r²SCAN is typically 20 to 30% too narrow, by our tests."], "values": {"mean_charges_e": {"Zn": 1.29, "Sc": 2.09, "O": -1.35}, "charges_of_unlike_sites_e": {"Sc1": 2.04, "Sc2": 2.13, "O1": -1.35, "O2": -1.38, "O3": -1.32, "O4": -1.33, "O5": -1.38}, "mean_basin_volumes_Å3": {"Zn": 10.7, "Sc": 8.8, "O": 14.2}}, "structure": {"cell": {"a": 3.341, "c": 34.065}, "sites": [["Zn", "3a", 0, 0, 0], ["Zn", "3a", 0, 0, 0.1607], ["Sc", "3a", 0, 0, 0.4138], ["Sc", "3a", 0, 0, 0.5801], ["O", "3a", 0, 0, 0.0808], ["O", "3a", 0, 0, 0.2181], ["O", "3a", 0, 0, 0.3516], ["O", "3a", 0, 0, 0.4765], ["O", "3a", 0, 0, 0.9427]], "relaxed_in": "r²SCAN", "starting_structure": "a calculated one from the Alexandria database"}, "ground_state": {"method": "r²SCAN", "program": "our DFT code", "energy_above_hull_meV_per_atom": 106, "magnetic_order": "none"}, "run_times": {"this_property": ["Our DFT code, r²SCAN single point with Bader charges (9 atoms, 432 k-points): 12 s on 4 vCPUs (Intel Xeon)."]}}